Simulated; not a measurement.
{"formula": "C16H9N3O2S2", "space_group": "P2_1", "property": "relaxed structure and formation energy", "method": {"name": "r²SCAN+rVV10", "program": "dft", "known_error": "On molecular and organic crystals with hydrogen in our tests, none with a Hubbard U, it put 14 formation energies 0.1 eV per atom below their measured enthalpies, and made volumes 5% too small, on average. Its competing phases and elements may have used any of our builds. Put on one zero, their energies agreed within 0.13 meV per atom in nine of ten, but about one magnetic run in fifty ended in another state."}, "notes": ["The hull is built from a list of measured and predicted phases of these elements, in the same method. Most of those were relaxed by a learned potential and then loosely by DFT, which in a few left the potential's cell as it was.", "The formation energy leaves out zero-point energy, which matters with so much hydrogen.", "The cohesive energy is relative to free atoms, and not to free molecules.", "An organic compound can lie far above the hull and still keep, since its bonds change only over high barriers.", "The groups are judged by their atoms' distances, and leave out bonds to metals.", "A label such as C1 counts that element's sites, in the structure's order.", "The formation energy is relative to graphite, H₂ molecules, O₂ molecules, N₂ molecules and orthorhombic S₈.", "Our list of phases has no other structure of this formula, so none was compared."], "caution": "Some of these results are doubtful; see the notes after them.", "values": {"formation_energy_eV_per_atom": 0.063, "energy_above_hull_meV_per_atom": 367, "cohesive_energy_eV_per_atom": 5.27, "band_gap_eV": 1.55, "gap_is_direct": false, "least_direct_gap_eV": 1.59, "density_g_per_cm3": 1.59, "volume_Å3_per_atom": 11.08, "magnetic_order": "none", "covalent_groups_of_non_metals_per_formula_unit": {"C16H9N3O2S2": 1}, "dimensions_of_bonding": 0, "is_polar": true, "nearest_neighbours_Å": {"C–H": 1.08, "O–N": 1.23, "C–N": 1.32, "C–C": 1.37, "C–S": 1.7}, "neighbours": {"C1, C6, C7, C10, C13, C14 and C15": "1 H at 1.08 Å and 2 C at 1.37 to 1.41 Å (C–C–C 113 to 121°)", "C2 and C12": "2 C at 1.38 to 1.45 Å (130 to 133° apart) and 1 S at 1.73 Å", "C3, C4, C5, C8 and C11": "2 C at 1.38 to 1.45 Å and 1 N at 1.32 to 1.45 Å", "C9 and C16": "1 H at 1.08 Å, 1 C at 1.37 Å and 1 S at 1.70 Å (C–C–S 112°)", "H1, H2, H3, H4, H5, H6, H7, H8 and H9": "1 C at 1.08 Å", "O1 and O2": "1 N at 1.23 Å", "N1 and N3": "2 C at 1.32 to 1.35 Å (119° apart)", "N2": "2 O at 1.23 Å (124° apart) and 1 C at 1.45 Å", "S1 and S2": "2 C at 1.70 to 1.73 Å (92° apart)"}, "lowest_mixture_of_other_formulas": [{"formula": "C", "share_of_atoms": 0.471}, {"formula": "NH4CH2O2N", "space_group": "Ibam", "share_of_atoms": 0.319, "formation_energy_eV_per_atom": -0.731, "structure_is_from": "the Materials Project"}, {"formula": "(NH4)2S5", "space_group": "P2_1/c", "share_of_atoms": 0.184, "formation_energy_eV_per_atom": -0.3, "structure_is_from": "the Materials Project"}, {"formula": "(NH4)2SO4", "space_group": "Pna2_1", "share_of_atoms": 0.017, "formation_energy_eV_per_atom": -0.92, "structure_is_from": "the Materials Project"}, {"formula": "N2", "space_group": "P4_2/mnm", "share_of_atoms": 0.009, "formation_energy_eV_per_atom": -0.047, "structure_is_from": "the Materials Project"}], "energy_above_that_mixture_meV_per_atom": 367}, "structure": {"cell": {"a": 9.543, "b": 7.087, "c": 11.15, "beta": 109.93}, "sites": [["C", "2a", 0.0154, 0, 0.335], ["C", "2a", 0.0226, 0.0559, 0.4558], ["C", "2a", 0.0727, 0.531, 0.154], ["C", "2a", 0.0876, 0.5645, 0.4813], ["C", "2a", 0.1254, 0.544, 0.289], ["C", "2a", 0.1546, 0.0057, 0.3173], ["C", "2a", 0.1679, 0.5023, 0.0867], ["C", "2a", 0.2476, 0.581, 0.5455], ["C", "2a", 0.2673, 0.0659, 0.4245], ["C", "2a", 0.2654, 0.7281, 0.7604], ["C", "2a", 0.2823, 0.5333, 0.353], ["C", "2a", 0.315, 0.6172, 0.6814], ["C", "2a", 0.3215, 0.4903, 0.1519], ["C", "2a", 0.3644, 0.7298, 0.8873], ["C", "2a", 0.3782, 0.5044, 0.2829], ["C", "2a", 0.4892, 0.6219, 0.904], ["H", "2a", 0.0855, 0.4498, 0.7364], ["H", "2a", 0.1232, 0.4934, -0.0164], ["H", "2a", 0.1717, 0.9673, 0.2294], ["H", "2a", 0.1628, 0.8082, 0.7269], ["H", "2a", 0.3443, 0.8065, 0.9637], ["H", "2a", 0.3843, 0.0839, 0.4374], ["H", "2a", 0.3954, 0.4706, 0.098], ["H", "2a", 0.4153, 0.1041, 0.0103], ["H", "2a", 0.497, 0.4943, 0.3338], ["O", "2a", 0.1367, 0.9502, 1.0142], ["O", "2a", 0.1601, 0.1589, 0.88], ["N", "2a", 0.0323, 0.5509, 0.3558], ["N", "2a", 0.0854, 0.0483, 0.9177], ["N", "2a", 0.3392, 0.5565, 0.4811], ["S", "2a", 0.2048, 0.1104, 0.5476], ["S", "2a", 0.4868, 0.5193, 0.7651]], "relaxed_in": "r²SCAN+rVV10", "before_relaxation": {"source": "a measured one from the Crystallography Open Database", "space_group": "P2_1", "cell": {"a": 9.66, "b": 7.425, "c": 11.246, "beta": 109.75}, "sites": [["C", "2a", 0.0108, 0, 0.3347], ["C", "2a", 0.0205, 0.0587, 0.4542], ["C", "2a", 0.0807, 0.5335, 0.1601], ["C", "2a", 0.0893, 0.5665, 0.482], ["C", "2a", 0.1301, 0.5467, 0.2929], ["C", "2a", 0.1486, 0.0075, 0.317], ["C", "2a", 0.175, 0.5091, 0.0943], ["C", "2a", 0.2464, 0.5827, 0.5467], ["C", "2a", 0.2575, 0.0705, 0.4175], ["C", "2a", 0.269, 0.7323, 0.7585], ["C", "2a", 0.2838, 0.5383, 0.3573], ["C", "2a", 0.3132, 0.6201, 0.6821], ["C", "2a", 0.3257, 0.4989, 0.1608], ["C", "2a", 0.3674, 0.7342, 0.8835], ["C", "2a", 0.3801, 0.5133, 0.2879], ["C", "2a", 0.4843, 0.6278, 0.9], ["H", "2a", 0.0756, 0.4605, 0.7262], ["H", "2a", 0.1394, 0.4994, 0.0067], ["H", "2a", 0.1625, 0.9721, 0.2426], ["H", "2a", 0.1831, 0.8002, 0.7308], ["H", "2a", 0.3529, 0.8021, 0.9478], ["H", "2a", 0.3539, 0.0859, 0.4198], ["H", "2a", 0.3903, 0.4817, 0.1164], ["H", "2a", 0.4401, 0.114, 0.0231], ["H", "2a", 0.4811, 0.5067, 0.3299], ["O", "2a", 0.1276, 0.9459, 0.9997], ["O", "2a", 0.1487, 0.1645, 0.8821], ["N", "2a", 0.0346, 0.5531, 0.3582], ["N", "2a", 0.0773, 0.0507, 0.9121], ["N", "2a", 0.3389, 0.5613, 0.484], ["S", "2a", 0.1985, 0.1187, 0.5402], ["S", "2a", 0.479, 0.5207, 0.7651]]}}, "measured": ["Measured at an unlisted temperature: a = 9.660 Å, b = 7.425 Å, c = 11.246 Å and β = 109.75° (IUCrData, 2020; COD 1557320). The relaxed volume is 6.6% smaller. In the measured cell, the relaxed fractional coordinates put every atom but H within 0.17 Å of its measured place, and every H within 0.30 Å. A measured place of H is often rough, above all where it was found with X-rays, which hardly see H and put it too near the atom that it is bonded to."], "notes_on_the_results": {"notes": ["DFT reaches this structure both by itself and after a learned potential has taken the relaxation's first steps. No distortion of lower symmetry was looked for, except any that an order of spins or orbitals brings, so the crystal may be unstable against one.", "Its volume ends 7% smaller than in the measured structure from which it began. The calculation leaves out thermal and zero-point expansion.", "The strongest bonds, judged by their lengths, form separate C₁₆H₉O₂N₃S₂ groups, and the shortest contact between those is H–H at 2.22 Å. Between atoms other than H it is C–N at 3.19 Å.", "No moments survive from a start with parallel spins.", "The band gap is indirect, from the zone-boundary point k = (0.5, 0, 0) to the zone-boundary point k = (0, 0, 0.5). The least direct gap lies at the zone-boundary point k = (0.5, 0, 0). Here k is in the reciprocal axes of the conventional cell.", "In our tests on crystals of molecules, so narrow a gap in r²SCAN+rVV10 was typically 25 to 40% narrower than HSE06's, which may itself be too narrow."]}, "run_times": {"relaxation_and_ground_state": ["The learned potential PET-MAD, first guess at the structure, which DFT may not use (64 atoms): 43 s on 4 vCPUs (Intel Xeon).", "r²SCAN+rVV10 single point, 2 runs (64 atoms, 18 k-points, spin-polarised): 25 to 33 s each on 16 vCPUs (Intel Xeon).", "r²SCAN+rVV10 relaxation, 5 runs (64 atoms): from 13 s (18 k-points, 2 steps) to 64 s (18 k-points, 14 steps) on 16 vCPUs (Intel Xeon), summing to 3.1 min.", "r²SCAN+rVV10 single point with band energies, 3 runs (64 atoms, 18 k-points): from 17 s (bands at 22 k-points) to 35 s (bands at 33 k-points) on 16 vCPUs, summing to 86 s.", "Together these used 91 vCPU-minutes."]}}